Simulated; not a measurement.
{"formula": "GeO2", "space_group": "P3_121", "property": "point defect", "of": {"defect": "O vacancy"}, "method": {"name": "r²SCAN supercell at one k-point, searched from several starting structures in PBEsol, corrected for its size, and set against HSE06's band edges, with the energies of the states that are stable or nearly so from a larger supercell of 162 atoms", "program": "VASP 6.6.1, with our DFT code for the band edges and the permittivity, and pydefect 0.10.1 for the correction", "known_error": "Seven anion vacancies' levels were 0.6 eV from measured ones on average; formation energies were 0.5 eV off for Schottky and Frenkel pairs, nearly all in halides, and a like calculation of neutral oxygen vacancies was 0.8 eV off; those tests had no larger supercell."}, "notes": ["Charges from +2 to 0 were calculated, in a supercell of 72 atoms whose images lie 10.0 Å apart. There, at one mean-value k-point, away from Γ, VASP relaxed eight defect structures with PBEsol, and then, with r²SCAN, the best at each charge that the defect held. A relaxation stops, often at its first step in the second functional, once it is predicted to gain under 4 meV more in the first or 8 meV in the second, and that gain is counted. One that runs out of steps may have up to 50 meV left. The size correction (after Kumagai and Oba) uses a static permittivity of 5.9 to 6.0 by axis.", "The remaining notes are on the crystal's structure and ground state.", "A real form can lie above another if it is made at high pressure or temperature. DFT can also misrank two forms, as r²SCAN puts rutile above anatase, and hcp Co above bcc.", "The gap in r²SCAN is typically 20 to 30% too narrow, by our tests."], "caution": "Some of these results are doubtful; see the notes after them.", "structure": {"cell": {"a": 4.988, "c": 5.676}, "sites": [["Ge", "3a", 0.4511, 0, "1/3"], ["O", "6c", 0.093, 0.6969, 0.4233]], "relaxed_in": "r²SCAN", "starting_structure": "a measured one from the Crystallography Open Database"}, "values": {"host_band_gap_eV": 5.46, "stable_charges": [2, 0], "further_charges_may_be_stable": true, "transition_levels": [{"charges": "+2/0", "above_valence_band_eV": 2.47, "below_conduction_band_eV": 3.0}], "formation_energy_with_fermi_level_at_valence_band_top_eV": {"+2": -4.32, "0": 0.62}, "formation_energy_with_fermi_level_in_mid_gap_eV": 0.62, "growth_for_these_energies": {"favours_the_defect": "most", "chemical_potentials_from_elements_at_0_K_eV": {"O": -2.64}, "in_equilibrium_with": ["elemental Ge"]}, "opposite_growth": {"chemical_potentials_from_elements_at_0_K_eV": {"O": -1.1}, "in_equilibrium_with": ["O₂ gas at 1000 K and 1 bar"], "adds_to_formation_energy_eV": 1.54}}, "ground_state": {"method": "r²SCAN", "program": "our DFT code", "energy_above_hull_meV_per_atom": 58, "magnetic_order": "none"}, "notes_on_the_results": {"notes": ["Aligned by the mean electrostatic potential, HSE06's valence-band top lies 0.86 eV below r²SCAN's, and its conduction-band bottom 0.37 eV above r²SCAN's, whose gap is 4.23 eV with the supercell's settings. Unless it is said below, a deep level stays put while those edges move, so its depth changes by that edge's shift.", "With r²SCAN, VASP also relaxed the states that are stable or nearly so in a larger supercell, of 162 atoms whose images lie 14.3 Å apart, and corrected them likewise. That changed their energies by +0.10 eV at +2, −0.01 eV at +1 and −0.01 eV at 0. The results include those changes, while the structures and any other state's energy are the first cell's. Counting from the valence-band top, the first cell alone gave (+2/0) at 2.52 eV.", "The level (+2/0) takes more than one electron at once (negative U), and there the charge +1 lies 1.26 eV higher.", "At a charge of +2, one Ge atom nearby moves 1.3 Å away from the site, and then has 4 O at 1.74 to 1.93 Å, while one other Ge atom moves 1.2 Å away from the site. At a charge of 0, its 2 nearest Ge (at first 1.75 Å away) move about 0.25 Å inwards.", "No run was made at a negative charge, since the search stops where PBEsol shows no level of the defect's own for more electrons, so such a state isn't ruled out.", "With the Fermi level at the valence-band top, the formation energy is −0.59 eV at a charge of +1. By these runs that charge is never stable.", "O₂ is taken as no richer than at 1000 K and 1 bar, and all else is at 0 K. With the Fermi level less than 2.16 eV above the valence-band top its energy is below zero, so it would form until it had pushed the Fermi level back.", "Only the nearest neighbours are listed, so longer bonds may be left out. HSE06 often makes so wide a gap too narrow, by a few tenths of an eV or, in the widest, by over 2 eV, so levels may lie further from one edge or both than is given, and one just inside the true gap may be missed. The edges' error also passes into the formation energies of charged states, and of those with a shallow or localised carrier.", "The remaining notes are on the crystal's structure and ground state.", "The crystal lies 58 meV per atom above another structure of this formula, one from the Materials Project in space group P4_2/mnm."]}, "run_times": {"this_property": ["Our DFT code, r²SCAN single point (9 atoms, 100 k-points): 4 s on 4 vCPUs (AMD EPYC).", "Our DFT code, HSE06 single point with band energies (9 atoms, 4×4×4 k-mesh, bands at 3 k-points): 20 s on 16 vCPUs (AMD EPYC).", "Our DFT code, r²SCAN single point with band energies (9 atoms, 144 k-points, bands at 4 k-points): 5 s on 4 vCPUs (AMD EPYC).", "Our DFT code, r²SCAN DFPT Γ-point phonons, permittivity and Born charges with their ground state (9 atoms, 100 k-points, 100-point k-mesh for the density and further k-points of its own for the field's response): 9 s on 16 vCPUs (AMD EPYC).", "pydefect, finite-size charge corrections, 8 runs: 2 s each on 4 vCPUs (Intel Xeon), summing to 16 s.", "Its runs, timed or not, include those on the perfect crystal, and any on an element, but not those behind its hull of competing phases."]}}